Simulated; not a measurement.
{"formula": "NaLiPd2F6", "space_group": "R3", "property": "effective masses", "method": {"name": "r²SCAN without spin–orbit coupling or phonons, as the bare bands' conductivity masses, averaged over each edge's carriers at 300 K", "program": "The DFT code and BoltzTraP2 26.3.1"}, "notes": ["A carrier's mass is the harmonic mean over directions.", "The distance to the next band is the least at one k-point, among the states within 0.1 eV of the edge.", "A density-of-states mass is that of one band with both spins which would hold as many carriers.", "The moments are held in their order, which a real crystal may have lost at 300 K. Another order, even of nearly the same energy, can halve or double a heavy mass.", "Coordinates of k are in the reciprocal axes of the conventional cell.", "The remaining notes are on the crystal's structure and ground state.", "r²SCAN can choose the wrong magnetic order, or give one to a crystal that really has none."], "caution": "Some of these results are doubtful; see the notes after them.", "structure": {"cell": {"a": 5.434, "c": 14.89}, "sites": [["Na", "3a", 0, 0, 0], ["Li", "3a", 0, 0, 0.4985], ["Pd", "3a", 0, 0, 0.297], ["Pd", "3a", 0, 0, 0.8004], ["F", "9b", 0.0148, 0.3416, 0.5543], ["F", "9b", 0.0291, 0.6477, 0.0607]], "relaxed_in": "r²SCAN", "starting_structure": "a calculated one from the Alexandria database"}, "values": {"electron_mass_mₑ": 4.8, "electron_masses_by_direction_mₑ": {"in the ab plane": 6.5, "along c": 3.2}, "electron_density_of_states_mass_mₑ": 7.5, "effective_density_of_conduction_states_at_300_K_per_cm3": 5.1e+20, "conduction_bottom_at": "zone-boundary point k = (0, 0.5, 1)", "distance_to_the_next_conduction_band_of_its_spin_eV": 0.1, "distance_to_the_conduction_bottom_of_the_other_spin_eV": 0.09, "hole_mass_mₑ": 15, "hole_masses_by_direction_mₑ": {"in the ab plane": 22, "along c": 8.9}, "hole_density_of_states_mass_mₑ": 16, "effective_density_of_valence_states_at_300_K_per_cm3": 1.6e+21, "valence_top_at": "zone-boundary point k = (0.5, 0, 0.5)", "distance_to_the_next_valence_band_of_its_spin_eV": 0.0, "distance_to_the_valence_top_of_the_other_spin_eV": 0.05}, "ground_state": {"method": "r²SCAN", "program": "dft", "energy_above_hull_meV_per_atom": 31, "magnetic_order": "ferrimagnetic"}, "notes_on_the_results": {"notes": ["The gap of these bands, 2.03 eV, is well under HSE06's, 3.79, so their edges may be other states than the real ones, or have other shapes.", "The remaining notes are on the crystal's structure and ground state.", "Its opposed Pd moments are equal, as in an antiferromagnet, and it counts as ferrimagnetic only because no symmetry relates their sites.", "Without a U, the gap in r²SCAN of a compound with moments on an open d shell can be several times too narrow."], "on_the_method": {"known_error": "We have no test on magnets or on bands as narrow as its electrons' and holes', whose masses depend strongly on the functional, and whose real carriers often hop as small polarons."}}, "run_times": {"this_property": ["r²SCAN single point with band energies, 5 runs (10 atoms, 7×7×7 k-mesh, spin-polarised): from 19 s (bands at 74 k-points) to 48 s (bands at 320 k-points) on 16 vCPUs, summing to 2.5 min.", "BoltzTraP2, band interpolation and Boltzmann transport (10 atoms, 8 bands, 501 irreducible k-points): 10 s on 4 vCPUs (Intel Xeon).", "Together these used 40 vCPU-minutes."]}}